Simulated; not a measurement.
{"formula": "CsYTiS4", "space_group": "P2_1/m", "property": "electric field gradients and quadrupole couplings", "method": {"name": "r²SCAN+rVV10", "program": "dft", "known_error": "In our tests on 74 crystals, 83 quadrupole couplings of various elements lay typically 10% from the measured ones, and within 25% four times in five, though small ones can be far off."}, "notes": ["The gradients are for atoms at rest. Vzz is the tensor's principal value of largest size. A coupling is the size of eQVzz/h, for the isotope's tabulated quadrupole moment Q (Stone, IAEA, INDC(NDS)-0833, 2021). A site's number counts its element's sites in the structure's order.", "The remaining notes are on the crystal's structure and ground state.", "The gap in r²SCAN+rVV10 is typically 20 to 30% too narrow, by our tests."], "caution": "Some of these results are doubtful; see the notes after them.", "values": {"sites": {"Cs": {"Vzz_1e21_V_per_m2": -5.92, "asymmetry": 0.95, "isotope": "133Cs", "quadrupole_coupling_size_MHz": 0.491, "highest_NQR_line_MHz": 0.095}, "Y": {"Vzz_1e21_V_per_m2": 6.56, "asymmetry": 0.78}, "Ti": {"Vzz_1e21_V_per_m2": -3.15, "asymmetry": 0.68, "Vzz_axis": "at 85° to its shortest bond (to S)", "isotope": "49Ti", "quadrupole_coupling_size_MHz": 18.8, "highest_NQR_line_MHz": 3.84}, "S1": {"Vzz_1e21_V_per_m2": 2.81, "asymmetry": 0.3, "isotope": "33S", "quadrupole_coupling_size_MHz": 4.71, "highest_NQR_line_MHz": 2.39}, "S2": {"Vzz_1e21_V_per_m2": -2.75, "asymmetry": 0.07, "isotope": "33S", "quadrupole_coupling_size_MHz": 4.62, "highest_NQR_line_MHz": 2.31}, "S3": {"Vzz_1e21_V_per_m2": -1.35, "asymmetry": 0.8, "isotope": "33S", "quadrupole_coupling_size_MHz": 2.26, "highest_NQR_line_MHz": 1.24}}}, "structure": {"cell": {"a": 6.542, "b": 6.748, "c": 9.426, "beta": 109.59}, "sites": [["Cs", "2e", 0.2373, 0.25, 0.4424], ["Y", "2e", 0.2846, 0.25, 0.9556], ["Ti", "2e", 0.7267, 0.25, 0.8373], ["S", "2e", 0.9303, 0.25, 0.6885], ["S", "2e", 0.9487, 0.25, 0.0723], ["S", "4f", 0.4877, 0.5042, 0.8062]], "relaxed_in": "r²SCAN+rVV10", "starting_structure": "a calculated one from the Alexandria database"}, "ground_state": {"method": "r²SCAN+rVV10", "program": "dft", "energy_above_hull_meV_per_atom": 33, "magnetic_order": "none"}, "notes_on_the_results": {"notes": ["Where the asymmetry is near 1, Vzz's sign and axis say little."]}, "run_times": {"this_property": ["r²SCAN+rVV10 single point with electric field gradients (14 atoms, 96 k-points): 9 s on 16 vCPUs (Intel Xeon)."]}}